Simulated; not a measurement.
{"material": "amorphous SiO₂/largely crystalline HfO₂ with an oxide layer of 75% Nd and 25% Mo", "family": "dipole layers between amorphous silica and largely crystalline hafnia", "design": {"dopant": "Nd", "codopant": "Mo", "share": 25}, "added_cations_1e14_per_cm2": {"Mo": 1.81, "Nd": 5.44}, "method": "Learned potentials made this structure. NEP89 quenched the two films, and PET-MAD relaxed them, and then, with every mass set to 25 u, melted the middle of the stack at 5000 K, held it at 3200 K for 4.5 ps, cooled it to 1400 K in 9 ps and then to 100 K, and relaxed it. r²SCAN in our DFT code at 500 eV (PAW, Γ point, dipole correction) then relaxed it for up to 12 steps, towards 0.12 eV/Å. Atoms tagged 0 stayed where the potentials put them, and those tagged 2 moved as one body. The undoped stacks' and crystalline oxides' values were calculated beforehand in our DFT code, with the same PAW files. A threshold shift is the vacuum step of a blank, which is the same stack with a layer of HfO₂, less this stack's. The learned potential is poor for open 4f shells, so it melted La in place of Nd, and only the DFT relaxation tells the two apart. There Nd is trivalent, with its 4f electrons held in the core, so their levels are left out of the gap.", "check_against_measurements": "This method missed its check: for six elements, differences between mean shifts were 0.32 V off, where 0.25 was allowed and predicting no change gives 0.44. That supports a large change's direction, and not its size. The other quantities are unchecked. No measured shift was compared for Mo. No measured shift was compared for Nd.", "limits": "There is no silicon channel, gate metal or fixed charge, and the layer was put at the interface by hand. The potentials have no explicit long-range electrostatics. PET-MAD's energies favour large dipoles more than r²SCAN's do, so it probably exaggerates differences between layers. The slab's free faces can set its gap. The melt's height is fixed by an assumed volume for each oxide, which the added thickness mostly repeats.", "note": "This is one small glass. Its step scatters from glass to glass by 0.6 to 1.2 V, depending on the layer, so only the mean of many is a prediction. A state's shares are as our DFT code divides it among the atoms, and another division would give other shares.", "caution": "Some of these results are doubtful; see the notes after them.", "zero_of_the_shifts": "The blank only adds HfO₂ to HfO₂, which should shift nothing, yet its vacuum step lies 0.26 ± 0.05 V from that of the stack with no layer, for an unknown cause. So the zero of these shifts is unsure by about that much, and those from the blank were mostly more negative than the measured ones.", "threshold_shift_of_all_cells_V": {"mean": -0.444, "standard_error": 0.076, "cells": 126, "mean_from_the_stack_with_no_layer": -0.181}, "r2SCAN": {"vacuum_step_hafnia_less_silica_eV": -1.291, "slab_gap_eV": 2.944, "highest_filled_state_shares": {"Si": 0.01, "O": 0.95, "Hf": 0.02, "Nd": 0.02, "Mo": 0.0}, "lowest_empty_state_shares": {"Si": 0.01, "O": 0.38, "Hf": 0.0, "Nd": 0.02, "Mo": 0.59}, "threshold_shift_V": 0.05, "largest_force_left_eV_per_angstrom": 0.82, "dopants": {"Mo": {"effective_coordination_number": 4.03, "oxygen_bond_angstrom": 1.811, "share_of_its_oxygens_on_Si": 0.38, "share_of_its_oxygens_on_Hf": 0.0}, "Nd": {"effective_coordination_number": 5.49, "oxygen_bond_angstrom": 2.412, "share_of_its_oxygens_on_Si": 0.5, "share_of_its_oxygens_on_Hf": 0.42}}, "Si_O_Si_bridges": 40, "oxygens_on_one_Si": 16, "O_O_bonds": 0}, "structure_from_the_learned_potentials": {"cell_angstrom": [10.5, 10.5, 30.0], "elements": "Si Si O O O O Si Si O Si Si Si O O Si O O O O O Si Si Si O Si Si O O Si Si O Si O O O O O Si Si O O O O O O O O O O O Si O Si O O O Si O O O Si O O O O O O O O Si Si O O O O O Hf Hf Hf O O O Hf O O O O O Hf O Hf O Hf O O O O Hf O O Hf O Hf Hf Hf O O Hf Hf O Hf O O O O O Hf O O O O O Hf Hf Hf O Hf O Hf O O O O O O Hf O O O O O Hf O Hf Nd Mo Nd Nd O O O O O O O O O O Mo O Nd Nd Nd O O O O", "tags": "11101110100010000010101010011111000100001110011001001010010111100110010111211111121212222121212112221222111211222212111221212112221111222222112111111111111111111111111", "positions_angstrom": [[0.082, 0.455, 10.993], [8.223, 0.912, 9.256], [1.998, 5.758, 9.653], [2.651, 1.291, 7.306], [8.887, 7.625, 15.866], [5.894, 10.467, 12.434], [4.418, 0.54, 12.025], [8.625, 1.405, 6.196], [5.156, 5.656, 15.582], [2.862, 2.906, 7.236], [1.826, 6.92, 8.589], [10.411, 3.842, 6.147], [4.049, 4.518, 10.885], [6.499, 3.457, 7.47], [7.624, 4.631, 7.514], [4.256, 3.054, 6.315], [7.015, 5.874, 6.69], [8.949, 10.359, 5.774], [8.07, 9.954, 13.882], [7.37, 8.236, 5.648], [1.935, 7.36, 16.092], [3.783, 0.12, 7.343], [2.674, 4.363, 10.052], [3.461, 9.398, 6.312], [6.467, 9.608, 13.682], [7.291, 8.768, 8.854], [8.755, 1.414, 7.84], [0.141, 3.877, 13.325], [9.559, 0.077, 13.721], [7.888, 3.845, 10.32], [10.375, 1.985, 11.37], [6.614, 4.97, 15.862], [2.096, 7.242, 5.443], [6.136, 8.044, 7.964], [7.091, 1.838, 5.71], [6.369, 3.39, 16.009], [9.135, 4.276, 7.059], [0.604, 6.722, 5.93], [6.324, 7.329, 6.501], [3.176, 3.6, 8.695], [0.064, 10.182, 14.921], [10.326, 10.116, 12.359], [7.794, 2.273, 10.018], [7.843, 4.937, 9.077], [9.776, 2.42, 5.565], [7.431, 7.97, 10.247], [1.819, 8.29, 9.528], [1.421, 3.504, 6.73], [3.222, 7.095, 7.766], [9.245, 4.278, 11.12], [3.409, 7.758, 6.288], [8.639, 8.682, 7.895], [0.094, 3.52, 11.762], [4.869, 7.239, 5.779], [3.672, 9.776, 11.245], [10.0, 7.893, 5.665], [8.78, 8.806, 6.247], [1.501, 0.214, 10.275], [7.026, 10.352, 9.102], [6.572, 4.139, 11.276], [5.046, 3.499, 11.691], [5.585, 9.979, 14.992], [1.524, 3.782, 11.024], [5.224, 0.85, 7.119], [3.758, 9.966, 8.804], [9.345, 1.708, 13.798], [4.847, 3.729, 13.247], [0.204, 5.249, 5.31], [0.657, 6.54, 7.548], [2.674, 9.63, 9.963], [5.748, 2.313, 6.598], [9.392, 0.09, 9.984], [3.539, 4.09, 18.882], [6.231, 2.429, 21.093], [7.927, 2.458, 24.685], [8.731, 0.699, 19.22], [7.416, 5.689, 19.151], [4.822, 4.192, 20.56], [4.926, 7.638, 20.462], [6.267, 9.505, 20.981], [3.796, 1.876, 16.022], [2.677, 5.963, 24.678], [10.424, 7.68, 20.541], [10.369, 2.461, 24.628], [1.059, 2.409, 20.936], [7.929, 5.957, 24.68], [2.67, 9.462, 24.682], [10.322, 7.714, 22.671], [9.073, 7.71, 24.258], [3.733, 5.956, 20.663], [6.486, 9.458, 23.157], [1.031, 4.186, 19.015], [9.074, 0.707, 24.26], [0.999, 0.658, 18.813], [7.6, 4.205, 22.868], [6.233, 4.013, 19.123], [3.872, 7.532, 18.656], [3.821, 0.71, 24.258], [5.073, 0.708, 22.673], [7.602, 0.706, 22.872], [2.34, 2.487, 19.326], [5.073, 7.708, 22.671], [3.821, 7.711, 24.255], [3.823, 4.21, 24.259], [10.332, 0.786, 20.508], [9.06, 6.102, 20.326], [9.181, 8.685, 19.303], [1.237, 5.963, 23.152], [7.367, 9.524, 19.194], [6.256, 5.885, 20.948], [6.487, 5.957, 23.156], [7.601, 7.71, 22.87], [5.073, 4.209, 22.675], [10.324, 0.71, 22.672], [0.7, 9.534, 21.08], [10.37, 5.962, 24.625], [2.366, 5.89, 19.084], [6.477, 7.652, 19.069], [3.69, 2.475, 20.867], [2.351, 7.714, 22.863], [2.352, 0.713, 22.866], [3.764, 9.382, 20.469], [6.486, 2.456, 23.158], [7.609, 2.446, 19.614], [1.234, 9.463, 23.152], [8.717, 4.038, 18.979], [4.798, 0.711, 20.56], [10.365, 9.463, 24.627], [1.238, 2.462, 23.154], [2.676, 2.462, 24.683], [1.019, 5.884, 20.987], [4.009, 9.712, 17.137], [0.732, 6.765, 15.119], [1.276, 2.481, 15.416], [5.112, 9.458, 24.625], [9.074, 4.207, 24.255], [5.118, 2.458, 24.631], [5.119, 5.962, 24.631], [7.922, 9.459, 24.69], [2.352, 4.212, 22.868], [9.299, 1.922, 16.384], [10.147, 4.284, 20.478], [10.324, 4.208, 22.669], [2.743, 9.39, 18.627], [9.777, 9.95, 17.071], [10.111, 2.86, 15.109], [5.808, 1.181, 16.629], [3.644, 3.89, 15.111], [3.508, 0.883, 18.957], [7.149, 5.819, 17.169], [9.798, 4.565, 15.696], [1.43, 8.746, 16.9], [1.406, 7.732, 19.243], [3.178, 7.899, 15.221], [6.341, 8.012, 13.495], [6.206, 0.883, 19.056], [7.31, 9.659, 17.236], [9.067, 2.501, 20.961], [9.42, 6.344, 14.852], [9.32, 6.871, 13.189], [2.742, 10.421, 15.101], [5.34, 7.886, 16.434], [7.25, 6.66, 12.003], [7.654, 5.465, 14.646], [4.773, 1.951, 11.21], [3.458, 0.893, 13.252], [2.278, 6.084, 17.04]]}, "structure_after_r2SCAN": {"cell_angstrom": [10.5, 10.5, 30.0], "elements": "Si Si O O O O Si Si O Si Si Si O O Si O O O O O Si Si Si O Si Si O O Si Si O Si O O O O O Si Si O O O O O O O O O O O Si O Si O O O Si O O O Si O O O O O O O O Si Si O O O O O Hf Hf Hf O O O Hf O O O O O Hf O Hf O Hf O O O O Hf O O Hf O Hf Hf Hf O O Hf Hf O Hf O O O O O Hf O O O O O Hf Hf Hf O Hf O Hf O O O O O O Hf O O O O O Hf O Hf Nd Mo Nd Nd O O O O O O O O O O Mo O Nd Nd Nd O O O O", "tags": "11101110100010000010101010011111000100001110011001001010010111100110010111211111121212222121212112221222111211222212111221212112221111222222112111111111111111111111111", "positions_angstrom": [[0.153, 0.502, 10.9], [8.226, 0.897, 9.25], [2.072, 5.785, 9.668], [2.651, 1.291, 7.306], [9.614, 7.083, 15.601], [6.054, 10.231, 12.242], [4.57, 0.412, 12.034], [8.625, 1.405, 6.196], [5.692, 5.355, 15.434], [2.862, 2.906, 7.236], [1.826, 6.92, 8.589], [10.411, 3.842, 6.147], [3.99, 4.392, 10.954], [6.499, 3.457, 7.47], [7.624, 4.631, 7.514], [4.256, 3.054, 6.315], [7.015, 5.874, 6.69], [8.949, 10.359, 5.774], [8.362, 9.882, 13.624], [7.37, 8.236, 5.648], [2.483, 6.87, 15.649], [3.783, 0.12, 7.343], [2.659, 4.342, 10.054], [3.461, 9.398, 6.312], [6.778, 9.473, 13.476], [7.291, 8.768, 8.854], [8.755, 1.414, 7.84], [0.145, 3.961, 13.286], [9.895, -0.079, 13.617], [7.84, 3.813, 10.298], [10.329, 1.991, 11.386], [7.118, 4.556, 15.548], [2.096, 7.242, 5.443], [6.136, 8.044, 7.964], [7.091, 1.838, 5.71], [6.652, 2.978, 15.69], [9.135, 4.276, 7.059], [0.604, 6.722, 5.93], [6.324, 7.329, 6.501], [3.176, 3.6, 8.695], [0.432, 9.891, 14.731], [10.601, 10.055, 12.208], [7.778, 2.252, 10.007], [7.843, 4.937, 9.077], [9.776, 2.42, 5.565], [7.483, 7.95, 10.227], [1.797, 8.32, 9.5], [1.421, 3.504, 6.73], [3.222, 7.095, 7.766], [9.174, 4.276, 11.131], [3.409, 7.758, 6.288], [8.639, 8.682, 7.895], [0.058, 3.539, 11.743], [4.869, 7.239, 5.779], [3.632, 9.777, 11.268], [10.0, 7.893, 5.665], [8.78, 8.806, 6.247], [1.55, 0.322, 10.129], [7.026, 10.352, 9.102], [6.533, 4.127, 11.249], [5.036, 3.418, 11.736], [5.935, 9.846, 14.819], [1.427, 3.771, 10.912], [5.224, 0.85, 7.119], [3.758, 9.966, 8.804], [9.711, 1.538, 13.858], [4.91, 3.593, 13.295], [0.204, 5.249, 5.31], [0.657, 6.54, 7.548], [2.673, 9.651, 9.953], [5.748, 2.313, 6.598], [9.419, 0.104, 9.96], [4.289, 3.634, 18.365], [6.941, 1.821, 20.735], [8.63, 1.846, 24.299], [9.359, 0.032, 18.932], [8.12, 5.086, 18.795], [5.535, 3.612, 20.153], [5.593, 7.01, 20.104], [6.941, 8.918, 20.617], [3.923, 1.517, 16.568], [3.381, 5.351, 24.293], [11.05, 7.06, 20.156], [11.072, 1.849, 24.242], [1.795, 1.798, 20.427], [8.632, 5.345, 24.294], [3.374, 8.85, 24.297], [11.026, 7.102, 22.285], [9.777, 7.098, 23.872], [4.399, 5.34, 20.308], [7.19, 8.846, 22.772], [1.753, 3.602, 18.55], [9.778, 0.095, 23.874], [1.559, -0.046, 18.287], [8.303, 3.593, 22.482], [6.946, 3.394, 18.745], [4.466, 6.936, 18.313], [4.524, 0.097, 23.872], [5.776, 0.096, 22.287], [8.305, 0.094, 22.486], [3.132, 1.907, 18.646], [5.777, 7.095, 22.285], [4.524, 7.099, 23.869], [4.527, 3.598, 23.874], [11.081, 0.203, 20.09], [9.766, 5.467, 19.99], [9.763, 8.028, 18.943], [1.941, 5.351, 22.766], [7.96, 8.906, 18.809], [6.958, 5.279, 20.583], [7.19, 5.345, 22.771], [8.304, 7.097, 22.484], [5.776, 3.596, 22.289], [11.028, 0.097, 22.286], [1.442, 8.921, 20.651], [11.073, 5.35, 24.239], [3.042, 5.314, 18.717], [7.1, 7.049, 18.699], [4.421, 1.954, 20.312], [3.054, 7.102, 22.478], [3.056, 0.1, 22.48], [4.436, 8.684, 20.21], [7.19, 1.843, 22.772], [8.317, 1.823, 19.282], [1.938, 8.851, 22.767], [9.414, 3.426, 18.667], [5.437, 0.088, 20.249], [11.068, 8.851, 24.241], [1.941, 1.85, 22.769], [3.379, 1.85, 24.298], [1.727, 5.273, 20.585], [4.518, 9.23, 16.906], [1.351, 6.225, 14.622], [1.811, 2.387, 15.132], [5.815, 8.846, 24.24], [9.778, 3.595, 23.869], [5.821, 1.846, 24.246], [5.823, 5.35, 24.245], [8.626, 8.846, 24.305], [3.055, 3.599, 22.482], [10.028, 1.519, 16.483], [10.89, 3.634, 20.074], [11.027, 3.596, 22.284], [3.291, 8.727, 18.417], [10.352, 9.365, 16.854], [10.581, 2.559, 15.18], [6.136, 0.798, 16.525], [4.116, 3.624, 15.343], [3.975, 0.119, 18.885], [7.834, 5.23, 16.85], [10.183, 4.228, 15.73], [1.916, 8.175, 16.525], [1.966, 7.077, 18.807], [3.716, 7.576, 14.864], [6.73, 7.853, 13.456], [6.787, 0.311, 18.704], [7.842, 9.154, 16.86], [9.798, 1.873, 20.594], [9.993, 5.855, 14.454], [9.677, 6.604, 12.887], [3.137, 10.019, 15.119], [5.902, 7.594, 15.981], [7.584, 6.504, 11.89], [8.109, 5.042, 14.295], [4.866, 1.851, 11.248], [3.825, 0.714, 13.411], [2.9, 5.572, 16.576]]}, "notes_on_the_results": {"known_limit": "Where our DFT code holds a lanthanide's 4f shell in the core, it uses pslibrary's PAW files with an added f projector. That projector was set by agreement with VASP, so a repeat in VASP isn't wholly independent. "}, "run_times": ["melt and quench of 2 cells with the learned potential PET-MAD, 64 runs (167 atoms): 3,159 to 6,174 s each on 4 vCPUs (AMD EPYC).", "r²SCAN relaxation in our DFT code, 128 runs (167 atoms): 173 to 892 s each on 16 vCPUs (AMD EPYC, Intel Xeon).", "HSE06 single point in our DFT code, 4 runs (167 atoms): 528 to 905 s each on 16 vCPUs (AMD EPYC)."]}